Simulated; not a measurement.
{"formula": "CrSnVO6", "space_group": "P4_2nm", "property": "Mössbauer parameters", "of": {"nucleus": "119Sn"}, "method": {"name": "r²SCAN", "program": "dft", "known_error": "In our tests its isomer shifts missed 27 measured ones by 0.12 mm/s on average, and its splittings were typically a quarter off, and too large for tin(II)."}, "notes": ["Those differ slightly, which adds to the error of any difference between the runs, and can by itself fail a check.", "The parameters are for atoms at rest. Velocities are for the γ ray of 23.87 keV. They are calculated without the U, on the structure and in the magnetic order that r²SCAN+U gave. The splitting has the sign of eQVzz, for the excited level's tabulated quadrupole moment Q of −132 mb (Stone, IAEA, INDC(NDS)-0833, 2021).", "The hyperfine field rests on the calculated magnetic order, leaves out its orbital and dipolar parts, and isn't given as a value. At Sb in Pd₂MnSb it was 15% too large (Phys. Rev. C 13, OSTI 7362589).", "The isomer shift is against CaSnO₃ or SnO₂, from the density at the nucleus by a straight line that is fitted to the measured shifts of 27 sites. How well it ranks similar crystals hasn't been tested.", "Spin–orbit coupling is left out, which can move the gradients at and beside Sn. In our tests it moved some heavy elements' by next to nothing, and Bi's in Bi₂Se₃ by over half.", "The gradients are those of the magnetic state, whose order, uneven filling of the orbitals or slight distortion can give a site a gradient or an asymmetry that the structure's symmetry forbids.", "The remaining notes are on the crystal's structure and ground state.", "In our tests on oxides, the gap in r²SCAN with a U missed measured ones by 0.5 eV on average, and was about as often too wide as too narrow.", "r²SCAN+U can choose the wrong magnetic order, or give one to a crystal that really has none."], "structure": {"cell": {"a": 4.593, "c": 8.989}, "sites": [["Cr", "2a", 0, 0, 0], ["Sn", "2a", 0, 0, 0.3316], ["V", "2a", 0, 0, 0.6664], ["O", "4c", 0.1848, 0.1848, 0.8247], ["O", "4c", 0.1958, 0.1958, 0.512], ["O", "4c", 0.2062, 0.2062, 0.1607]], "relaxed_in": "r²SCAN+U (U = 1 eV on Cr and 1 eV on V)", "starting_structure": "a calculated one from the Alexandria database"}, "values": {"sites": {"Sn": {"isomer_shift_mm_per_s": 0.13, "quadrupole_splitting_mm_per_s": 0.31, "Vzz_1e21_V_per_m2": -3.66, "asymmetry": 0.3, "Vzz_axis": "along c", "contact_hyperfine_field_T": null}}}, "ground_state": {"method": "r²SCAN+U", "program": "dft", "energy_above_hull_meV_per_atom": 92, "magnetic_order": "antiferromagnetic"}, "notes_on_the_results": {"notes": ["At Sn the calculation gives a contact hyperfine field of size 15.5 T.", "By Löwdin's projections, Sn's valence shell holds 0.81 s and 1.45 p electrons, of which the p orbital along the axis of Vzz holds 0.49 electrons, and the two across it 0.48 each on average. These counts move charge from anions to cations, so they compare only between sites with like neighbours, and to about 0.03 electron. In our tests an imbalance of under 0.2 electron followed the gradient poorly. In a few test crystals an s electron was worth about +3.6 mm/s of shift, and a p electron −0.4."]}, "run_times": {"this_property": ["r²SCAN single point (36 atoms, 32 k-points, spin-polarised): 40 s on 4 vCPUs (AMD EPYC).", "r²SCAN single point (36 atoms, 147 k-points, spin-polarised): 56 s on 16 vCPUs (AMD EPYC).", "r²SCAN single point with electric field gradients (36 atoms, 147 k-points, spin-polarised): 30 s on 16 vCPUs (AMD EPYC).", "r²SCAN single point (36 atoms, 147 k-points, spin-polarised): 38 s on 16 vCPUs (AMD EPYC).", "Together these used 36 vCPU-minutes."]}}